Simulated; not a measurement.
{"step": "CH3F* → CH3* + F*", "face": "RhAl(110)", "about": "Part of a network of reactions for the thermal atomic layer deposition of RhAl on itself. The slab was cut from the crystal at rev-vdW-DF2's lattice (a = 2.990 Å), and is 6.4 Å thick, with its lowest 50% of atoms held and Al and Rh outermost. In rev-vdW-DF2 it had the lowest surface energy of 8 endings of 5 low-index faces that aren't polar, each in its smallest cell, at chemical potentials midway between those of the film's equilibria with its two neighbouring solids. In rev-vdW-DF2's tests of this slab with Cl, CO and an adatom, a finer k-mesh than the energies' moved an energy of adsorption by up to 0.04 eV (2.3%), a wider cell (where the site was the same) by 0.009 eV (0.5%), and more held layers by 0.06 eV (3.7%), where the percentages are of those energies' mean size.", "method": "Plane-wave PAW DFT in our DFT code. rev-vdW-DF2 made the structures and vibrations, from starts that learned potentials proposed, and r²SCAN+rVV10, optB88-vdW and RPBE are single points on those structures. optB88-vdW is close kin to rev-vdW-DF2, so their agreement shows little, and RPBE has no dispersion, so it binds large fragments too weakly. A star marks what is adsorbed. Each fragment is alone in its cell on a clean face, where a film that grows is crowded and rough. Energies are electronic, with no zero-point energy unless they say so. The slab is Al32Rh32, with its lowest 32 atoms held, in a cell of 1.01 nm² by 22.5 Å, with a dipole correction. Its k-mesh is 2×2 shifted for structures and 3×3 for energies, which are extrapolated from a Gaussian smearing of 0.2 eV. Each energy had a search for lower electronic states. rev-vdW-DF2's also tested for a magnet, and the other methods have spin only where it found one. Wavenumbers are with the slab held still, so by the reduced mass the stretch of a bond to one of its atoms is too low, by up to about half where that atom is much the lighter. Reactants and products are each at their lowest found, and apart, from runs that aren't among those timed here. Free molecules and solids were relaxed in rev-vdW-DF2 too, in cells and meshes of their own, and each method has one cutoff for them and the slab. Atoms count as bonded within 1.22 times the sum of their covalent radii plus 0.1 Å, and hollows of different stacking aren't told apart.", "search": "The learned potential PET-MAD began 18 scans and 40 guesses with the bonds half made, and refined the lowest, which it also tried at 24 other places. Another learned potential climbed from 32 copies of the lowest tops. DFT tried 2 of the lowest paths, and a lower one may exist. Moves between sites and conformers are taken to be faster than the step. One calculator jumped between all these structures, which is the likely cause of any warning on its trajectory's energy.", "known_errors": ["Against 15 barriers of small molecules on Ru, Rh, Ir and NiAl, derived from measurements (three are those of functionals that match molecular beams, one of them RPBE), the mean absolute error was 0.41 eV (46% of the mean size) in rev-vdW-DF2, 0.50 (55%) in r²SCAN+rVV10, 0.35 (39%) in optB88-vdW and 0.16 (18%) in RPBE. On average rev-vdW-DF2 put the 7 from the gas 0.56 eV (77%) too low, the 5 splittings on the surface 0.29 eV (31%) too low and the 3 recombinations 0.28 eV (22%) too high. In rev-vdW-DF2, 29 differences between them of over 0.2 eV (0.87 on average) were 58% off, and 86% had the right sign. So rev-vdW-DF2 missed our pass mark (0.2 eV and 25%, with differences under 50% off and 85% right in sign). RPBE met it. Trends between faces are barely tested. No measured case had a halogen, a precursor or a large ligand, or was on Mo or a silicide.", "A random 162 steps were searched again on PET-MAD alone, about three times as hard and from another seed. In rev-vdW-DF2 its top was over 0.1 eV lower (about 14% of a typical barrier) in 24, and that much higher in 11. Only 10 of the lower ones were converged saddles that lead to the products, and those were at most 0.5 eV lower.", "As a test of the program alone, VASP made r²SCAN+rVV10 single points on the same structures for 1099 steps of smaller fragments without spin. Its barriers differed from our DFT code's by a mean 0.004 eV (0.6% of their mean size), and by at most 0.03."], "outcome": "The top is a saddle that was converged on DFT's forces, with a negative curvature along its mode. DFT relaxations from its two sides gave the structures before and after it. Those could stop at 0.05 eV/Å, so either may be a shelf and no true minimum.", "top_above_the_reactants_eV": {"rev-vdW-DF2": 0.8, "r²SCAN+rVV10": 0.8, "optB88-vdW": 0.72, "RPBE": 0.82, "range": "0.10 eV, 13% of their mean size (0.08 eV without RPBE)"}, "top_above_the_free_molecule_eV": {"rev-vdW-DF2": 0.54, "r²SCAN+rVV10": 0.49, "optB88-vdW": 0.41, "RPBE": 0.95, "range": "0.54 eV, 90% of their mean size (0.13 eV without RPBE)", "signs": "agree"}, "reaction_energy_eV": {"rev-vdW-DF2": -1.16, "r²SCAN+rVV10": -1.34, "optB88-vdW": -1.15, "RPBE": -0.93, "range": "0.41 eV, 36% of their mean size (0.19 eV without RPBE)", "signs": "agree"}, "rates": {"about": "By transition-state theory, at kT/h over the highest in free energy of the top and the two sides, with no tunnelling, diffusion or count of equivalent paths. Where two fragments meet, a constant is per site, and is to be multiplied by both coverages. The adsorbate's atoms vibrate harmonically on a rigid slab, with imaginary modes and those under 50 cm⁻¹ raised to that, which understates the entropy of what is loosely bound.", "°C": [200, 300, 400], "forward": {"rev-vdW-DF2_zero_point_change_to_the_top_eV": -0.13, "rev-vdW-DF2_prefactor_over_the_top_at_300_°C_per_s": "1.2e+13", "log10_rate_constant_per_s": {"rev-vdW-DF2": [5.9, 7.2, 8.2], "r²SCAN+rVV10": [5.9, 7.2, 8.2], "optB88-vdW": [6.7, 7.9, 8.8], "RPBE": [5.6, 7.0, 8.0], "range": [1.1, 0.9, 0.8], "range_without_RPBE": [0.8, 0.7, 0.6]}}, "backward": {"rev-vdW-DF2_zero_point_change_to_the_top_eV": -0.02, "rev-vdW-DF2_prefactor_over_the_top_at_300_°C_per_s": "1.4e+14", "log10_rate_constant_per_s": {"rev-vdW-DF2": [-6.6, -2.9, -0.3], "r²SCAN+rVV10": [-8.5, -4.5, -1.7], "optB88-vdW": [-5.7, -2.2, 0.3], "RPBE": [-4.4, -1.1, 1.2], "range": [4.1, 3.4, 2.9], "range_without_RPBE": [2.8, 2.3, 2.0]}}, "from_the_gas": {"about": "Of an ideal gas that is trapped at every collision, and then either leaves or takes this step, on 15 sites a nm².", "collisions_per_site_and_s_at_10_Pa": [14000.0, 13000.0, 12000.0], "log10_chance_per_collision": {"rev-vdW-DF2": [-6.4, -5.4, -4.6], "r²SCAN+rVV10": [-5.9, -4.9, -4.2], "optB88-vdW": [-5.1, -4.2, -3.6], "RPBE": [-10.7, -8.9, -7.6], "range": [5.6, 4.7, 4.0], "range_without_RPBE": [1.3, 1.2, 1.0]}}}, "in_rev-vdW-DF2": {"apart": {"CH3F*": "F to 1 Al", "CH3*": "C to 1 Al and 2 Rh", "F*": "F to 1 Al"}, "along_the_path": {"before": {"eV_against_the_top_on_the_structures_mesh": -0.75, "parting_C1–F5_Å": 1.43, "bonded": "F to 1 Al"}, "top": {"eV_against_the_top_on_the_structures_mesh": 0.0, "parting_C1–F5_Å": 2.04, "bonded": "F to 1 Al"}, "after": {"eV_against_the_top_on_the_structures_mesh": -1.91, "parting_C1–F5_Å": 3.21, "bonded": "C to 1 Rh; F to 1 Al"}}, "at_the_top": {"bonds_to_the_slab_Å": {"F5–Al(s)": [1.78]}, "own_bonds_Å": {"C1–H2": 1.09, "C1–H3": 1.09, "C1–H4": 1.09}, "bader_charge_e": -0.52, "bader_charges_e": {"C1": 0.06, "H2": 0.08, "H3": 0.08, "H4": 0.07, "F5": -0.81}, "work_function_eV": {"clean": 5.05, "with_it": 4.56}, "moment_of_the_cell_μB": 0.44, "largest_move_of_a_slab_atom_Å": 0.24, "wavenumbers_cm-1": "336i 4 48 57 75 117 379 545 581 909 1363 1363 3015 3187 3217", "structure_Å": "C1 0.00 0.00 3.38; H2 -0.76 -0.72 3.64; H3 0.91 0.06 3.96; H4 -0.27 0.83 2.72; F5 0.88 -1.23 2.00; Al(s) 0.72 -1.11 0.23"}}, "notes": ["In RPBE the reactant lies above the free molecule at this structure, so that method's rates here mean little.", "No barrier was sought between the gas and its adsorbed state."], "run_times": ["a search for a fragment's poses with the learned potential PET-MAD (69 atoms): 71 s on 16 vCPUs (AMD EPYC).", "a search for a step's saddles with the learned potential PET-MAD (69 atoms): 923 s on 16 vCPUs (AMD EPYC).", "rev-vdW-DF2 search for a saddle and its ends in our DFT code, with the learned potential PET-MAD choosing the steps, 3 runs (69 atoms): 329 to 1,019 s each on 16 vCPUs (AMD EPYC, Intel Xeon).", "rev-vdW-DF2 relaxation of a slab in our DFT code (64 atoms): 21 s on 16 vCPUs (AMD EPYC).", "rev-vdW-DF2 single point on a slab in our DFT code, with a search for lower electronic states, 4 runs (64 to 69 atoms): 12 to 1,021 s each on 16 vCPUs (AMD EPYC, Intel Xeon).", "r²SCAN+rVV10 single point on a slab in our DFT code, with a search for lower electronic states, 3 runs (64 to 69 atoms): 55 to 426 s each on 16 vCPUs (AMD EPYC, Intel Xeon).", "optB88-vdW single point on a slab in our DFT code, with a search for lower electronic states, 3 runs (64 to 69 atoms): 19 to 463 s each on 16 vCPUs (AMD EPYC, Intel Xeon).", "RPBE single point on a slab in our DFT code, with a search for lower electronic states, 3 runs (64 to 69 atoms): 16 to 125 s each on 16 vCPUs (AMD EPYC).", "searches for saddles and their ends with a learned potential, and not DFT (69 atoms): 12 s on one shared H100.", "rev-vdW-DF2 force constants of an adsorbate by finite differences in our DFT code, 2 runs (69 atoms): 220 to 400 s each on 16 vCPUs (AMD EPYC)."]}